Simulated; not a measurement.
{"formula": "Ta4VFe3", "space_group": "Pmmm", "property": "altermagnetism and spin splitting", "method": {"name": "r²SCAN", "program": "dft", "known_error": "Its classing of a given order agreed with a second analysis for all 137 antiferromagnets in our tests, so it is as sure as the calculated order and structure."}, "notes": ["The values leave out spin–orbit coupling.", "The remaining notes are on the crystal's structure and ground state.", "r²SCAN puts the magnetic metals Cr, Fe and Co too low in energy beside many of their compounds, so one that has been made can seem unstable, most of all where that element is among its competing phases.", "r²SCAN can give a metal moments that are too large, or that the real one lacks, and can choose the wrong order."], "caution": "The crystal's structure or ground state is in some doubt; see the notes after the results.", "values": {"is_altermagnet": false, "largest_spin_moment_within_a_sphere_μB": 1.63}, "structure": {"cell": {"a": 3.07, "b": 4.338, "c": 8.766}, "sites": [["Ta", "1a", 0, 0, 0], ["Ta", "1c", 0, 0, 0.5], ["Ta", "2r", 0, 0.5, 0.254], ["V", "1f", 0.5, 0.5, 0], ["Fe", "1h", 0.5, 0.5, 0.5], ["Fe", "2s", 0.5, 0, 0.2545]], "relaxed_in": "r²SCAN", "starting_structure": "a calculated one from the Alexandria database"}, "ground_state": {"method": "r²SCAN", "program": "dft", "energy_above_hull_meV_per_atom": 79, "magnetic_order": "antiferromagnetic", "kind_of_order_is_decided_in_this_method": false}, "notes_on_the_results": {"notes": ["In the calculated order, spins are opposed in half of the Fe1–Fe2 pairs at 3.06 Å and in none of the Fe1–Fe1 pairs at 3.07 Å. An element's sites are numbered as they come in the structure. The real crystal's pattern can be another.", "It isn't an altermagnet, since a translation takes one spin's atoms to the other's, which makes the two spins' bands the same at every k-point. None of the orders that were searched is one.", "The remaining notes are on the crystal's structure and ground state.", "The magnetic order is undecided, since the lowest states are too close to rank with confidence.", "In its magnetic order, a distortion strains the crystal by up to 0.8% and shifts atoms by up to 0.04 Å, which is averaged out in the structure that is given."]}}